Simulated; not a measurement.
{"formula": "Sr2DyRuO6", "space_group": "P2_1/c", "property": "surface energy and band edges", "of": {"face": "(0 0 1)", "terminations": ["O, with 2 Sr at 0.14 Å beneath it as cut", "2 O, with DyRu at 0.31 Å beneath it as cut"]}, "method": {"name": "r²SCAN on a slab, with HSE06 for the band edges that are marked so", "program": "our DFT code"}, "notes": ["The cut breaks 17.9 Sr–O (2.55 to 2.90 Å), 3.0 Dy–O (2.22 Å) and 3.0 Ru–O (1.96 Å) bonds per nm², for the two new faces together.", "The slab's two sides differ, so its energy and stress are their means, and any pair of numbers is in the order of the terminations.", "The slab is bare and stoichiometric. A learned potential (PET-OMat) chose its cut and starting positions, from which r²SCAN relaxed it, with its middle held.", "The remaining notes are on the crystal's structure and ground state.", "Dy is calculated as trivalent, with its 4f electrons held in the core, so their moment and levels are left out. Its PAW file is pslibrary's, regenerated with an added f projector that was set by agreement with VASP.", "r²SCAN can choose the wrong magnetic order, or give one to a crystal that really has none."], "caution": "Some of these results are doubtful; see the notes after them.", "values": {"mean_surface_energy_J_per_m2": null, "ionisation_energy_eV": null, "electron_affinity_eV": null}, "structure": {"cell": {"a": 5.767, "b": 5.808, "c": 9.972, "beta": 124.99}, "sites": [["Sr", "4e", 0.2583, 0.0336, 0.7508], ["Dy", "2a", 0, 0, 0], ["Ru", "2d", 0.5, 0, 0.5], ["O", "4e", 0.1945, 0.0174, 0.2667], ["O", "4e", 0.2693, 0.6998, 0.0375], ["O", "4e", 0.3423, 0.2301, 0.0392]], "relaxed_in": "r²SCAN", "starting_structure": "a calculated one from the Materials Project", "slab": {"atoms": 60, "thickness_A": 24.5, "surface_cell": {"a": 5.77, "b": 5.81, "gamma": 90.0}}}, "ground_state": {"method": "r²SCAN", "program": "our DFT code", "energy_above_hull_meV_per_atom": 0, "magnetic_order_without_4f_moments": "antiferromagnetic"}, "notes_on_the_results": {"notes": ["The slab, or the cell that it's set against, may not have kept the crystal's state of spins and orbitals, since the slab has under a quarter of that cell's gap. So its figures are unreliable, and none is given as a value.", "The remaining notes are on the crystal's structure and ground state.", "Without a U, the gap in r²SCAN of a compound with moments on an open d shell can be several times too narrow.", "The ground state leaves out spin–orbit coupling, which is strong on Ru, and can change or remove the moments, and with them the order and any gap."], "on_the_method": {"known_error": "None applies, since it gives no value."}}, "run_times": {"this_property": ["The learned potential PET-OMat, first guess at the structure, which DFT may not use (20 atoms): 8 s on 4 vCPUs (AMD EPYC).", "The learned potential PET-OMat, screening and relaxations of candidate slabs, 3 runs (at most 96 atoms): from 73 s (1 face) to 4.7 min (14 faces) on 16 vCPUs, summing to 7.3 min.", "Our DFT code, r²SCAN single point, 14 runs (spin-polarised): from 9 s (20 atoms, 48 k-points) to 1.8 min (60 atoms, 12 k-points, cell with vacuum) on 16 vCPUs, summing to 9.8 min.", "Our DFT code, r²SCAN relaxation in a fixed cell, 6 runs (spin-polarised, cell with vacuum): from 40 s (40 atoms, 6 k-points, 6 steps) to 2.1 min (60 atoms, 16 k-points, 6 steps) on 16 vCPUs, summing to 6.3 min.", "Our DFT code, r²SCAN single point with band energies, 4 runs (spin-polarised): from 9 s (20 atoms, 30 k-points, bands at 1 k-point) to 7.9 min (60 atoms, 12 k-points, bands at 29 k-points, cell with vacuum) on 16 vCPUs, summing to 13 min.", "Our DFT code, HSE06 single point with band energies (20 atoms, 30 k-points, bands at 5 k-points, spin-polarised): 5.2 min on 16 vCPUs (AMD EPYC).", "Our DFT code, HSE06 single point, 3 runs (40 atoms, spin-polarised, cell with vacuum): from 16 min (9 k-points) to 30 min (6 k-points) on 16 vCPUs, summing to 72 min.", "Together these used 30 vCPU-hours.", "These runs were for 3 cuts of its faces together."]}}